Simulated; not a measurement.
{"formula": "CaY5Au6", "space_group": "Cmmm", "property": "Bader charges", "method": {"name": "r²SCAN, with Bader's analysis of the density", "program": "our DFT code", "known_error": "In our tests on over 100 crystals, our DFT code's and VASP's mean charges of an element differed by 0.01 e in the median, and by about 0.3 e at most, in perchlorates, where our DFT code's match a calculation with all the electrons."}, "notes": ["A Bader charge is not an oxidation state: in a salt it's usually smaller, and in an alloy it also counts how the atoms share the space.", "Our own script averages the atoms' charges, and gives any maximum of the density on a bond between two like atoms of a non-metal or metalloid to those atoms.", "Electrons between the atoms, as in an electride, count as an atom's unless the density has a maximum there.", "The values leave out spin–orbit coupling."], "structure": {"cell": {"a": 5.064, "b": 15.2, "c": 7.197}, "sites": [["Ca", "2a", 0, 0, 0], ["Y", "2d", 0, 0, 0.5], ["Y", "4i", 0, 0.3359, 0], ["Y", "4j", 0, 0.3339, 0.5], ["Au", "4l", 0, 0.5, 0.2626], ["Au", "8n", 0, 0.1719, 0.2522]], "relaxed_in": "r²SCAN", "starting_structure": "a calculated one from the Alexandria database"}, "values": {"mean_charges_e": {"Ca": 1.38, "Y": 1.74, "Au": -1.68}, "mean_basin_volumes_Å3": {"Ca": 13.6, "Y": 15.6, "Au": 30.9}}, "ground_state": {"method": "r²SCAN", "program": "our DFT code", "energy_above_hull_meV_per_atom": 35, "magnetic_order": "none"}, "run_times": {"this_property": ["Our DFT code, r²SCAN single point with Bader charges (12 atoms, 320 k-points): 13 s on 16 vCPUs (AMD EPYC)."]}}